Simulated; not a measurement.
{"step": "Cu(dmap)* → Cu(CH3N(CH3)CH2C(CH3)O)* + H*", "abbreviations": {"dmap": "1-dimethylamino-2-propoxide, C5H12NO"}, "face": "θ-CuAl₂(001)", "about": "Part of a network of reactions for the thermal atomic layer deposition of CuAl2 on itself. The slab was cut from the crystal at rev-vdW-DF2's lattice (a = 6.044, c = 4.870 Å), and is 7.1 Å thick, with its lowest 55% of atoms held and Al outermost. In rev-vdW-DF2 it had the lowest surface energy of 29 endings of 9 low-index faces that aren't polar, each in its smallest cell, at chemical potentials midway between those of the film's equilibria with its two neighbouring solids. In rev-vdW-DF2's tests of this slab with Cl, CO and an adatom, a finer k-mesh than the energies' moved an energy of adsorption by up to 0.07 eV (5.8%), a wider cell (where the site was the same) by 0.02 eV (1.8%), and more held layers by 0.10 eV (8.0%), where the percentages are of those energies' mean size. The film is taken to be this form of the crystal, though it may grow in another, or be amorphous.", "method": "Plane-wave PAW DFT in our DFT code. rev-vdW-DF2 made the structures and vibrations, from starts that learned potentials proposed, and r²SCAN+rVV10, optB88-vdW and RPBE are single points on those structures. optB88-vdW is close kin to rev-vdW-DF2, so their agreement shows little, and RPBE has no dispersion, so it binds large fragments too weakly. A star marks what is adsorbed. Each fragment is alone in its cell on a clean face, where a film that grows is crowded and rough. Energies are electronic, with no zero-point energy unless they say so. The slab is Al64Cu24, with its lowest 48 atoms held, in a cell of 1.46 nm² by 25 Å, with a dipole correction. Its k-mesh is 3×3 for structures and 3×3 for energies, which are extrapolated from a Gaussian smearing of 0.2 eV. Each energy had a search for lower electronic states. rev-vdW-DF2's also tested for a magnet, and the other methods have spin only where it found one. Wavenumbers are with the slab held still, so by the reduced mass the stretch of a bond to one of its atoms is too low, by up to about half where that atom is much the lighter. Reactants and products are each at their lowest found, and apart, from runs that aren't among those timed here. Atoms count as bonded within 1.22 times the sum of their covalent radii plus 0.1 Å, and hollows of different stacking aren't told apart.", "search": "The learned potential PET-MAD began 18 scans and 40 guesses with the bonds half made, and refined the lowest, which it also tried at 24 other places. Another learned potential climbed from 32 copies of the lowest tops. DFT tried 4 of the lowest paths, and a lower one may exist. Moves between sites and conformers are taken to be faster than the step. One calculator jumped between all these structures, which is the likely cause of any warning on its trajectory's energy.", "known_errors": ["Against 15 barriers of small molecules on Ru, Rh, Ir and NiAl, derived from measurements (three are those of functionals that match molecular beams, one of them RPBE), the mean absolute error was 0.41 eV (46% of the mean size) in rev-vdW-DF2, 0.50 (55%) in r²SCAN+rVV10, 0.35 (39%) in optB88-vdW and 0.16 (18%) in RPBE. On average rev-vdW-DF2 put the 7 from the gas 0.56 eV (77%) too low, the 5 splittings on the surface 0.29 eV (31%) too low and the 3 recombinations 0.28 eV (22%) too high. In rev-vdW-DF2, 29 differences between them of over 0.2 eV (0.87 on average) were 58% off, and 86% had the right sign. So rev-vdW-DF2 missed our pass mark (0.2 eV and 25%, with differences under 50% off and 85% right in sign). RPBE met it. Trends between faces are barely tested. No measured case had a halogen, a precursor or a large ligand, or was on Mo or a silicide.", "In all 26 whole reactions that were checked against tabulated enthalpies (of metal halides, carbonyls and RuO₄), all four methods put the way from the gaseous precursor to the film too far uphill, by a mean 1.6 to 1.9 eV a molecule (47% to 57% of the mean size). Their spread doesn't show this error, and how it's shared among the steps is unknown.", "A random 162 steps were searched again on PET-MAD alone, about three times as hard and from another seed. In rev-vdW-DF2 its top was over 0.1 eV lower (about 14% of a typical barrier) in 24, and that much higher in 11. Only 10 of the lower ones were converged saddles that lead to the products, and those were at most 0.5 eV lower.", "As a test of the program alone, VASP made r²SCAN+rVV10 single points on the same structures for 1099 steps of smaller fragments without spin. Its barriers differed from our DFT code's by a mean 0.004 eV (0.6% of their mean size), and by at most 0.03."], "outcome": "The top is a saddle that was converged on DFT's forces, with a negative curvature along its mode. DFT relaxations from its two sides gave the structures before and after it. Those could stop at 0.05 eV/Å, so either may be a shelf and no true minimum.", "top_above_the_reactants_eV": {"rev-vdW-DF2": 1.66, "r²SCAN+rVV10": 1.9, "optB88-vdW": 1.66, "RPBE": 1.53, "range": "0.37 eV, 22% of their mean size (0.24 eV without RPBE)"}, "reaction_energy_eV": {"rev-vdW-DF2": 0.52, "r²SCAN+rVV10": 0.69, "optB88-vdW": 0.44, "RPBE": 0.61, "range": "0.25 eV, 44% of their mean size (0.25 eV without RPBE)", "signs": "agree"}, "rates": {"about": "By transition-state theory, at kT/h over the highest in free energy of the top and the two sides, with no tunnelling, diffusion or count of equivalent paths. Where two fragments meet, a constant is per site, and is to be multiplied by both coverages. The adsorbate's atoms vibrate harmonically on a rigid slab, with imaginary modes and those under 50 cm⁻¹ raised to that, which understates the entropy of what is loosely bound.", "°C": [200, 300, 400], "forward": {"rev-vdW-DF2_zero_point_change_to_the_top_eV": -0.23, "rev-vdW-DF2_prefactor_over_the_top_at_300_°C_per_s": "2.2e+13", "log10_rate_constant_per_s": {"rev-vdW-DF2": [-2.0, 0.8, 2.7], "r²SCAN+rVV10": [-4.5, -1.3, 1.0], "optB88-vdW": [-2.0, 0.8, 2.7], "RPBE": [-0.6, 1.9, 3.7], "range": [3.9, 3.2, 2.7], "range_without_RPBE": [2.5, 2.1, 1.7]}}, "backward": {"rev-vdW-DF2_zero_point_change_to_the_top_eV": -0.04, "rev-vdW-DF2_prefactor_over_the_top_at_300_°C_per_s": "5.2e+13", "log10_rate_constant_per_s": {"rev-vdW-DF2": [2.0, 4.1, 5.5], "r²SCAN+rVV10": [1.3, 3.5, 5.1], "optB88-vdW": [1.2, 3.4, 5.0], "RPBE": [4.3, 6.0, 7.2], "range": [3.1, 2.6, 2.2], "range_without_RPBE": [0.8, 0.7, 0.5]}}}, "in_rev-vdW-DF2": {"apart": {"Cu(dmap)*": "Cu to 4 Al and 1 Cu; O to 2 Al", "Cu(CH3N(CH3)CH2C(CH3)O)*": "Cu to 4 Al and 1 Cu; C to 1 Al; O to 2 Al", "H*": "H to 1 Al"}, "along_the_path": {"before": {"eV_against_the_top_on_the_structures_mesh": -1.26, "parting_C6–H7_Å": 1.11, "bonded": "Cu to 4 Al and 1 Cu; O to 1 Al"}, "top": {"eV_against_the_top_on_the_structures_mesh": 0.0, "parting_C6–H7_Å": 2.14, "bonded": "Cu to 4 Al and 1 Cu; H to 1 Al; O to 1 Al"}, "after": {"eV_against_the_top_on_the_structures_mesh": -0.07, "parting_C6–H7_Å": 3.21, "bonded": "Cu to 4 Al and 1 Cu; H to 1 Al; O to 1 Al"}}, "at_the_top": {"bonds_to_the_slab_Å": {"Cu1–Cu(s)": [2.38], "Cu1–Al(s)": [2.47, 2.6, 2.62, 2.8], "H7–Al(s)": [1.77], "O8–Al(s)": [1.88]}, "own_bonds_Å": {"C2–C6": 1.49, "Cu1–H7": 1.82, "C6–O8": 1.29, "C6–C9": 1.51, "Cu1–N12": 2.1, "C9–N12": 1.48, "N12–C13": 1.48, "N12–C17": 1.48}, "bader_charge_e": -1.28, "bader_charges_e": {"Cu1": -0.29, "C2": 0.0, "C6": 0.74, "O8": -1.34, "C9": 0.31, "N12": -0.94, "C13": 0.29, "C17": 0.3}, "work_function_eV": {"clean": 4.06, "with_it": 3.01}, "d_band_centre_of_the_bonded_atoms_when_clean_eV": -3.8, "largest_move_of_a_slab_atom_Å": 0.46, "wavenumbers_cm-1": "241i 57 65 89 96 102 125 138 148 185 195 217 231 278 281 308 349 389 448 470 547 570 796 833 854 890 965 987 998 1013 1083 1119 1149 1186 1194 1229 1238 1314 1328 1382 1387 1390 1407 1421 1427 1430 1436 1448 1451 2810 2819 2890 2894 2924 2986 2993 2995 3023 3033 3040", "structure_Å": "Cu1 0.00 0.00 1.33; C2 0.95 -3.42 3.51; H3 0.18 -3.54 4.28; H4 0.68 -4.02 2.62; H5 1.91 -3.85 3.88; C6 1.14 -2.01 3.11; H7 -0.54 -1.66 1.84; O8 2.01 -1.74 2.19; C9 0.61 -0.91 3.99; H10 1.24 -0.82 4.90; H11 -0.40 -1.19 4.33; N12 0.54 0.41 3.32; C13 1.83 1.13 3.44; H14 2.06 1.33 4.50; H15 1.76 2.08 2.89; H16 2.63 0.52 3.00; C17 -0.53 1.24 3.93; H18 -1.50 0.74 3.80; H19 -0.33 1.40 5.00; H20 -0.56 2.21 3.41; Cu(s) 0.28 -0.22 -1.03; Al(s) 1.13 1.92 -0.01; Al(s) 2.25 -1.36 0.37; Al(s) -1.93 0.84 0.04; Al(s) -0.77 -2.23 0.18"}}, "run_times": ["a search for a fragment's poses with the learned potential PET-MAD (108 atoms): 598 s on 16 vCPUs (AMD EPYC).", "a search for a step's saddles with the learned potential PET-MAD (108 atoms): 770 s on 16 vCPUs (AMD EPYC).", "rev-vdW-DF2 search for a saddle and its ends in our DFT code, with the learned potential PET-MAD choosing the steps, 2 runs (108 atoms): 658 to 2,497 s each on 32 vCPUs (AMD EPYC, Intel Xeon).", "rev-vdW-DF2 relaxation of a slab in our DFT code (88 atoms): 45 s on 16 vCPUs (AMD EPYC).", "rev-vdW-DF2 single point on a slab in our DFT code, with a search for lower electronic states, 3 runs (88 to 108 atoms): 29 to 456 s each on 16 vCPUs (AMD EPYC, Intel Xeon).", "r²SCAN+rVV10 single point on a slab in our DFT code, with a search for lower electronic states, 2 runs (88 to 108 atoms): 112 to 134 s each on 16 vCPUs (AMD EPYC).", "optB88-vdW single point on a slab in our DFT code, with a search for lower electronic states, 2 runs (88 to 108 atoms): 32 to 63 s each on 16 vCPUs (AMD EPYC).", "RPBE single point on a slab in our DFT code, with a search for lower electronic states, 2 runs (88 to 108 atoms): 34 to 152 s each on 16 vCPUs (AMD EPYC, Intel Xeon).", "searches for saddles and their ends with a learned potential, and not DFT (108 atoms): 34 s on one shared H100.", "rev-vdW-DF2 force constants of an adsorbate by finite differences in our DFT code, 4 runs (108 atoms): 838 to 3,175 s each on 16 vCPUs (AMD EPYC, Intel Xeon)."]}